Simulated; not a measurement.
{"formula": "Sc2O3", "space_group": "Pnma", "property": "effective masses", "method": {"name": "r²SCAN without spin–orbit coupling or phonons, as the bare bands' conductivity masses, averaged over each edge's carriers at 300 K", "program": "The DFT code and BoltzTraP2 26.3.1", "known_error": "In our tests against HSE06 with spin–orbit coupling, r²SCAN's mean masses were 8% off for the electrons of 12 semiconductors and 13% off for the holes of nine, which were mostly too light."}, "notes": ["A carrier's mass is the harmonic mean over directions.", "The distance to the next band is the least at one k-point, among the states within 0.1 eV of the edge.", "The remaining notes are on the crystal's structure and ground state.", "The gap in r²SCAN is typically 20 to 30% too narrow, by our tests."], "caution": "The crystal's structure or ground state is in some doubt; see the notes after the results.", "structure": {"cell": {"a": 5.614, "b": 3.049, "c": 12.066}, "sites": [["Sc", "4c", 0.178, 0.25, 0.1985], ["Sc", "4c", 0.2605, 0.25, 0.951], ["O", "4c", 0.0259, 0.25, 0.3948], ["O", "4c", 0.1354, 0.25, 0.7797], ["O", "4c", 0.3648, 0.25, 0.5647]], "relaxed_in": "r²SCAN", "starting_structure": "a calculated one from the Materials Cloud three-dimensional crystals database, as copied in the data set Massive Atomic Diversity"}, "values": {"electron_mass_mₑ": 0.88, "electron_masses_by_direction_mₑ": {"along c": 0.82, "along a": 0.87, "along b": 0.94}, "electron_density_of_states_mass_mₑ": 0.86, "effective_density_of_conduction_states_at_300_K_per_cm3": 2e+19, "conduction_bottom_at": "Γ", "distance_to_the_next_conduction_band_eV": 0.46, "hole_mass_mₑ": 1.6, "hole_masses_by_direction_mₑ": {"along a": 1.3, "along c": 1.6, "along b": 2.2}, "hole_density_of_states_mass_mₑ": 3.4, "effective_density_of_valence_states_at_300_K_per_cm3": 1.6e+20, "valence_top_at": "Γ", "distance_to_the_next_valence_band_eV": 0.0}, "ground_state": {"method": "r²SCAN", "program": "dft", "energy_above_hull_meV_per_atom": 151, "magnetic_order": "none"}, "notes_on_the_results": {"notes": ["The remaining notes are on the crystal's structure and ground state.", "The crystal lies 151 meV per atom above another structure of this formula, a measured one (COD 4501808) in space group Ia-3."]}, "run_times": {"this_property": ["r²SCAN single point with band energies, 6 runs (20 atoms, 40 k-points): from 9 s (bands at 60 k-points) to 20 s (bands at 247 k-points) on 16 vCPUs (AMD EPYC), summing to 87 s.", "BoltzTraP2, band interpolation and Boltzmann transport (20 atoms, 6 bands, 710 irreducible k-points): 25 s on 4 vCPUs (Intel Xeon).", "Together these used 25 vCPU-minutes."]}}